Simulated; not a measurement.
{"formula": "LaCo3Cu2", "space_group": "P6/mmm", "property": "plasma frequency and Fermi velocity", "method": {"name": "r²SCAN", "program": "The DFT code and BoltzTraP2 26.3.1", "known_error": "In our tests on 28 metals, its plasma frequencies missed the measured ones by 13% in the median and were mostly too high, most of all in the magnets Fe and FeSn, at 1.7 and 2.6 times the measured."}, "notes": ["BoltzTraP2 interpolated the bands from 630 irreducible k-points. The sums over the Fermi surface are at 300 K, without spin–orbit coupling. The plasma frequency is Drude's, unscreened. All electrons are taken to have one mean free path λ, which isn't calculated. Correlations that make electrons heavier are left out.", "These are the figures of the magnetic order that is given, and can change much with that order.", "The remaining notes are on the crystal's structure and ground state.", "r²SCAN puts the magnetic metals Cr, Fe and Co too low in energy beside many of their compounds, so one that has been made can seem unstable, most of all where that element is among its competing phases.", "r²SCAN can give a metal moments that are too large, or that the real one lacks, and can choose the wrong order."], "values": {"plasma_frequency_eV": 2.71, "rms_fermi_velocity_1e5_m_per_s": 3.45, "resistivity_times_mean_free_path_1e-16_ohm_m2": 24.7, "lowest_plasma_frequency_eV": 2.47, "highest_plasma_frequency_eV": 3.13, "resistivity_times_mean_free_path_along_best_axis_1e-16_ohm_m2": 17.7, "resistivity_times_mean_free_path_along_worst_axis_1e-16_ohm_m2": 30.8}, "structure": {"cell": {"a": 5.004, "c": 4.129}, "sites": [["La", "1a", 0, 0, 0], ["Co", "3g", 0.5, 0, 0.5], ["Cu", "2c", "1/3", "2/3", 0]], "relaxed_in": "r²SCAN", "starting_structure": "a calculated one from the Alexandria database"}, "ground_state": {"method": "r²SCAN", "program": "dft", "energy_above_hull_meV_per_atom": 58, "magnetic_order": "antiferromagnetic"}, "notes_on_the_results": {"notes": ["The plasma frequency is 2.47 eV in the ab plane and 3.13 along c, with a root mean square of 2.71. On their own k-mesh, these sums have 0.35 states per eV and atom at the Fermi level.", "The resistivity times λ is 30.8 × 10⁻¹⁶ Ω m² in the ab plane and 17.7 along c, with a harmonic mean of 24.7."]}, "run_times": {"this_property": ["r²SCAN single point with band energies, 8 runs (12 atoms, 600 k-points, spin-polarised): from 21 s (bands at 48 k-points) to 53 s (bands at 320 k-points) on 16 vCPUs (AMD EPYC), summing to 5.1 min.", "BoltzTraP2, band interpolation and Boltzmann transport, 4 runs (12 atoms): from 4 s (18 bands, 48 irreducible k-points) to 9 s (16 bands, 630 irreducible k-points) on 4 vCPUs (Intel Xeon), summing to 24 s.", "Together these used 83 vCPU-minutes."]}}